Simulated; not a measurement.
{"formula": "CaInUCl6", "space_group": "P-31c", "property": "magnetic ground state among collinear orders", "method": {"name": "r²SCAN+U (U = 1 eV on uranium)", "program": "dft", "known_error": "On oxides and halides of Ce and uranium we have tested it on only two measured magnets, which are too few to give its error."}, "notes": ["The moments are spins alone, and a site's is that within a sphere whose radius is about 0.4 of its atom's shortest bond.", "The values with spin–orbit coupling rest on a further run, with no atom moved and the spins started along c. All the others leave it out. A small change in an actinide's spin doesn't show that the coupling matters little.", "The moments on uranium are the spins alone, without the orbital moment, which opposes the spin and is usually as large or larger. The real moments on uranium, and their order, may be quite different, or they may vanish.", "In our tests on UO₂, CeO₂ and CeF₃, the gap in r²SCAN+U was about 1 to 3 eV too narrow (against the measured gaps in Chen and Kaltsoyannis, J. Phys. Chem. C 126, 11426, 2022; Lukens et al., Chemical Science, 2023; and Itoh et al., Journal of Luminescence, 2009).", "With spin–orbit coupling a gap in r²SCAN+U is usually too narrow, so it needn't be nearer the real one than the gap without."], "caution": "Some of these results are doubtful; see the notes after them.", "values": {"magnetic_order": "ferromagnetic", "kind_of_order_is_decided_in_this_method": false, "net_moment_μB_per_formula_unit": 3.0, "magnetisation_T": 0.12, "site_moments_μB": {"U": 2.72}, "with_spin_orbit": {"sizes_of_spin_moments_μB": {"U": 2.61}, "net_spin_moment_μB_per_formula_unit": 2.9}, "without_it_on_the_same_k_points": {"sizes_of_spin_moments_μB": {"U": 2.72}, "net_spin_moment_μB_per_formula_unit": 3.0}, "list_of_orders": [{"order": "parallel spins", "energy_meV_per_magnetic_atom": 0}, {"order": "spins opposed in none of the U–U pairs at 7.25 Å and half at 7.83 Å", "energy_meV_per_magnetic_atom": 0.0}, {"order": "spins opposed in none of the U–U pairs at 7.25 Å and all at 7.83 Å", "energy_meV_per_magnetic_atom": 0.0}, {"order": "spins opposed in 2/3 of the U–U pairs at 7.25 Å and 2/3 at 7.83 Å", "energy_meV_per_magnetic_atom": 0.1}]}, "structure": {"cell": {"a": 7.248, "c": 13.23}, "sites": [["Ca", "2c", "1/3", "2/3", 0.25], ["In", "2b", 0, 0, 0], ["U", "2d", "2/3", "1/3", 0.25], ["Cl", "12i", 0.0037, 0.3706, 0.1344]], "relaxed_in": "r²SCAN+U (U = 1 eV on uranium)", "starting_structure": "a calculated one from the Alexandria database"}, "ground_state": {"method": "r²SCAN+U", "program": "dft", "energy_above_hull_meV_per_atom": 45}, "notes_on_the_results": {"notes": ["By their coarse meshes of k-points, the list's energies can be several meV off.", "The magnetic order is undecided, since the lowest states are too close to rank with confidence. One of them has opposed spins and no net moment, and the values are for another. The spins lie 7.2 Å or more apart and hardly couple, so they would be paramagnetic at all but the lowest temperatures.", "This is the lowest state found from seven collinear starts. The list's distances and energies, per U, are from rougher runs with fewer k-points, on the structure relaxed from parallel spins. The gap depends on the order: in r²SCAN+U and on the same k-points, another state, with opposed spins and no net moment, has a gap that is 0.07 eV wider. The list leaves out further states, from +0.1 up.", "The electrons with a U may settle in several states, and this is the lowest that a search found in this cell."]}}